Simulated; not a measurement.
{"formula": "Y7Pd2Te2", "space_group": "Imm2", "property": "orbital make-up of the electronic states", "method": {"name": "r²SCAN, with Löwdin's projections of the states", "program": "our DFT code", "known_error": "In our tests on 61 crystals, our DFT code and VASP agreed within 0.05 eV on a centre and 1 point on a share nine times in ten, but another choice of orbitals often changes a share by 10 to 60% of itself, and typically moves a centre by 0.1 eV, or by 0.3 for an early metal's d and 0.7 for a metal's p."}, "notes": ["Our DFT code projects the states on free atoms' orbitals, made orthogonal by Löwdin's method, and our own script averages over energy, so counts and shares are approximate.", "A shell's centre is the mean energy of the middle 80% of its filled states, over all its element's atoms, and its marks are the means around their 10% and 90% points. Its count includes its share of the bonds, so a formally empty shell has one too.", "Energies are from the Fermi level, and states are counted down to −12 eV, or −17 for Y 4d, Te 5s and Te 5p. A shell may have gaps between its marks, so its centre is a mean and needn't be a level. Weight in a distant band can pull a mark far out, and the centre too.", "Densities of states are of both spins, and are converged to about 5%, except beside narrow peaks and in dips. Those at the Fermi level are averaged over about 0.1 eV, so beside a steep edge they take in its tail.", "The rest of the states lies in shells that aren't named, such as most elements' outer s, or in no orbital, as between the atoms. Most metals' empty p shells aren't projected on, so their neighbours' counts and shares take in part of that weight.", "The d shell of Y is wide enough to take in part of the neighbours' states, so its weight in the filled states and at the Fermi level can be too high.", "These states are calculated without spin–orbit coupling, which would split Te 5p."], "caution": "The crystal's structure or ground state is in some doubt; see the notes after the results.", "values": {"filled_shells": {"Y 4d": {"electrons_per_atom": 2.0, "centre_eV": -1.75, "lower_mark_eV": -4.8, "upper_mark_eV": -0.2}, "Pd 4d": {"electrons_per_atom": 9.2, "centre_eV": -3.55, "lower_mark_eV": -3.9, "upper_mark_eV": -3.2}, "Te 5s": {"electrons_per_atom": 1.6, "centre_eV": -12.43, "lower_mark_eV": -12.8, "upper_mark_eV": -11.2}, "Te 5p": {"electrons_per_atom": 4.5, "centre_eV": -4.17, "lower_mark_eV": -5.2, "upper_mark_eV": -2.4}}, "states_at_the_fermi_level_per_eV_per_atom": 0.73, "mean_states_per_eV_per_atom_in_ranges_from_the_fermi_level": {"−1.5 to 0 eV": 0.71, "−0.3 to 0 eV": 0.76, "0 to 0.3 eV": 0.79, "0 to 1.5 eV": 0.9}, "shares_at_the_fermi_level_percent": {"Y 4d": 80, "Pd 4d": 3, "Te 5p": 1, "the rest": 15}, "states_at_the_fermi_level_per_eV_per_atom_of_its_element": {"Y 4d": 0.92, "Pd 4d": 0.12, "Te 5s": 0.01, "Te 5p": 0.057}}, "structure": {"cell": {"a": 3.961, "b": 15.733, "c": 9.77}, "sites": [["Y", "2a", 0, 0, 0], ["Y", "4d", 0, 0.1267, 0.4147], ["Y", "4d", 0, 0.3148, 0.6203], ["Y", "4d", 0, 0.3573, 0.2663], ["Pd", "4d", 0, 0.2391, 0.9267], ["Te", "2a", 0, 0, 0.663], ["Te", "2b", 0, 0.5, 0.7589]], "relaxed_in": "r²SCAN", "starting_structure": "a calculated one, made by putting other elements into a structure from the Materials Project or the Crystallography Open Database and relaxing it with the learned potential PET-OMat"}, "ground_state": {"method": "r²SCAN", "program": "our DFT code", "energy_above_hull_meV_per_atom": 0, "magnetic_order": "ferromagnetic", "kind_of_order_is_decided_in_this_method": false}, "notes_on_the_results": {"notes": ["Within 1.5 eV of the Fermi level the density of states, per eV and atom and averaged over about 0.1 eV, is highest (1.06) at +1.20 eV. Within 1.5 eV of the Fermi level it is lowest (0.32) at the lower end of that range.", "The remaining notes are on the crystal's structure and ground state.", "The magnetic order is undecided, since the lowest states are too close to rank with confidence. DFT often gives a metal weak moments that the real one lacks, so this one's may not be real."]}, "run_times": {"this_property": ["Our DFT code, r²SCAN single point with density of states, 2 runs (11 atoms, 18×18×18 k-mesh for the density of states, spin-polarised): 11 min (10×10×10 k-mesh) and 21 min (15×15×15 k-mesh) on 16 vCPUs (AMD EPYC)."]}}